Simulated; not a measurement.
{"formula": "LaFeSi2", "space_group": "R-3m", "property": "Bader charges", "method": {"name": "r²SCAN, with Bader's analysis of the density", "program": "our DFT code", "known_error": "In our tests on over 100 crystals, our DFT code's and VASP's mean charges of an element differed by 0.01 e in the median, and by about 0.3 e at most, in perchlorates, where our DFT code's match a calculation with all the electrons."}, "notes": ["A Bader charge is not an oxidation state: in a salt it's usually smaller, and in an alloy it also counts how the atoms share the space.", "Our own script averages the atoms' charges, and gives any maximum of the density on a bond between two like atoms of a non-metal or metalloid to those atoms.", "Electrons between the atoms, as in an electride, count as an atom's unless the density has a maximum there.", "The remaining notes are on the crystal's structure and ground state.", "r²SCAN puts the magnetic metals Cr, Fe and Co too low in energy beside many of their compounds, so one that has been made can seem unstable, most of all where that element is among its competing phases.", "r²SCAN can give a metal moments that are too large, or that the real one lacks, and can choose the wrong order."], "caution": "The crystal's structure or ground state is in some doubt; see the notes after the results.", "values": {"mean_charges_e": {"La": 1.4, "Fe": -0.41, "Si": -0.49}, "mean_basin_volumes_Å3": {"La": 22.7, "Fe": 15.3, "Si": 18.3}}, "structure": {"cell": {"a": 3.989, "c": 16.242}, "sites": [["La", "3a", 0, 0, 0], ["Fe", "3b", 0, 0, 0.5], ["Si", "6c", 0, 0, 0.204]], "relaxed_in": "r²SCAN", "starting_structure": "a calculated one from the Alexandria database"}, "ground_state": {"method": "r²SCAN", "program": "our DFT code", "energy_above_hull_meV_per_atom": 43, "magnetic_order": "antiferromagnetic"}, "notes_on_the_results": {"notes": ["The remaining notes are on the crystal's structure and ground state.", "Another structure of this formula, one from the Materials Project in space group Cmcm, lies 39 meV per atom below the crystal.", "A non-collinear magnetic order, of which none was calculated, is likely to be lower.", "In its magnetic order, a distortion strains the crystal by up to 1.7%, which is averaged out in the structure that is given."]}, "run_times": {"this_property": ["Our DFT code, r²SCAN single point with Bader charges (8 atoms, 2,000 k-points, spin-polarised): 83 s on 16 vCPUs (Intel Xeon)."]}}